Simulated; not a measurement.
{"material": "amorphous SiO₂/largely crystalline HfO₂ with an oxide layer of 50% Ge and 50% La", "family": "dipole layers between amorphous silica and largely crystalline hafnia", "design": {"dopant": "Ge", "codopant": "La", "share": 50}, "added_cations_1e14_per_cm2": {"Ge": 3.63, "La": 3.63}, "method": "Learned potentials made this structure. NEP89 quenched the two films, and PET-MAD relaxed them, and then, with every mass set to 25 u, melted the middle of the stack at 5000 K, held it at 3200 K for 4.5 ps, cooled it to 1400 K in 9 ps and then to 100 K, and relaxed it. r²SCAN at 500 eV (PAW, Γ point, dipole correction) then relaxed it for up to 12 steps, towards 0.12 eV/Å. Atoms tagged 0 stayed where the potentials put them, and those tagged 2 moved as one body. The undoped stacks' and crystalline oxides' values were calculated beforehand in the DFT code, with the same PAW files. A threshold shift is the vacuum step of a blank, which is the same stack with a layer of HfO₂, less this stack's.", "check_against_measurements": "This method missed its check: for six elements, differences between mean shifts were 0.32 V off, where 0.25 was allowed and predicting no change gives 0.44. That supports a large change's direction, and not its size. The other quantities are unchecked. No measured shift was compared for Ge.", "limits": "There is no silicon channel, gate metal or fixed charge, and the layer was put at the interface by hand. The potentials have no explicit long-range electrostatics. PET-MAD's energies favour large dipoles more than r²SCAN's do, so it probably exaggerates differences between layers. The slab's free faces can set its gap. The melt's height is fixed by an assumed volume for each oxide, which the added thickness mostly repeats.", "note": "This is one small glass. Its step scatters from glass to glass by 0.6 to 1.2 V, depending on the layer, so only the mean of many is a prediction. A state's shares are as the DFT code divides it among the atoms, and another division would give other shares.", "zero_of_the_shifts": "The blank only adds HfO₂ to HfO₂, which should shift nothing, yet its vacuum step lies 0.26 ± 0.05 V from that of the stack with no layer, for an unknown cause. So the zero of these shifts is unsure by about that much, and those from the blank were mostly more negative than the measured ones.", "threshold_shift_of_all_cells_V": {"mean": -0.325, "standard_error": 0.071, "cells": 128, "mean_from_the_stack_with_no_layer": -0.06}, "r2SCAN": {"vacuum_step_hafnia_less_silica_eV": -1.403, "slab_gap_eV": 4.123, "highest_filled_state_shares": {"O": 0.95, "Si": 0.04, "Hf": 0.0, "La": 0.0, "Ge": 0.0}, "lowest_empty_state_shares": {"O": 0.39, "Si": 0.0, "Hf": 0.6, "La": 0.0, "Ge": 0.0}, "threshold_shift_V": 0.021, "largest_force_left_eV_per_angstrom": 0.089, "dopants": {"Ge": {"effective_coordination_number": 4.3, "oxygen_bond_angstrom": 1.789, "share_of_its_oxygens_on_Si": 0.0, "share_of_its_oxygens_on_Hf": 0.73}, "La": {"effective_coordination_number": 5.62, "oxygen_bond_angstrom": 2.462, "share_of_its_oxygens_on_Si": 0.32, "share_of_its_oxygens_on_Hf": 0.63}}, "Si_O_Si_bridges": 43, "oxygens_on_one_Si": 10, "O_O_bonds": 0}, "structure_from_the_learned_potentials": {"cell_angstrom": [10.5, 10.5, 29.0], "elements": "O O O O O O O O Si O Si O O O Si O Si O O Si O Si O O Si Si Si O O O Si O O O Si O Si O O O Si O O O O O O O O Si Si Si Si O Si O O O O Si O O Si O Si O Si O O O Si Si Hf O O Hf Hf O O O O Hf O O O O O Hf O Hf O O O O Hf O O Hf O Hf O Hf O O O O O O Hf O O O O Hf Hf Hf O Hf O O Hf O O O Hf O Hf O O O Hf Hf O O Hf O Hf O O O Hf O Hf O O O O La O O O Ge O La O O O Ge Ge O La O O La O Ge", "tags": "0010101011011011001010000001111001010101011010001010001011110011101010112121222212122121111211212112121222112222121121221121221221221121111212111111111111111111111111", "positions_angstrom": [[5.346, 7.885, 5.42], [6.791, 5.822, 5.821], [8.274, 10.322, 10.227], [0.037, 2.566, 6.636], [8.171, 6.608, 12.38], [3.437, 4.273, 8.055], [7.696, 2.772, 17.674], [1.665, 0.792, 5.668], [4.154, 7.611, 11.465], [3.983, 1.044, 12.42], [1.586, 2.216, 6.43], [10.405, 3.206, 11.766], [1.036, 8.578, 11.546], [2.336, 8.826, 7.166], [8.337, 1.145, 9.273], [3.952, 2.111, 9.789], [7.77, 0.373, 6.269], [4.191, 5.452, 5.796], [7.227, 4.76, 9.851], [1.474, 7.513, 7.643], [6.611, 2.845, 15.351], [8.383, 5.905, 6.09], [7.542, 0.557, 7.864], [5.347, 9.317, 7.616], [9.937, 8.491, 5.88], [5.214, 8.133, 8.731], [2.143, 9.734, 5.805], [8.369, 1.266, 13.91], [5.503, 6.92, 12.022], [4.117, 8.118, 9.899], [0.786, 8.887, 13.12], [5.153, 6.782, 7.816], [8.458, 3.424, 7.955], [1.099, 7.63, 14.092], [2.932, 2.97, 8.87], [3.911, 8.908, 12.408], [5.375, 6.476, 6.219], [6.978, 9.051, 12.2], [8.534, 5.994, 7.715], [2.865, 6.658, 11.489], [9.028, 3.075, 6.457], [5.585, 2.907, 11.544], [9.832, 4.524, 9.704], [8.937, 9.77, 5.97], [0.363, 6.109, 11.409], [9.098, 7.178, 5.343], [3.725, 9.862, 5.364], [1.899, 6.135, 6.863], [9.874, 1.768, 9.439], [8.52, 4.809, 8.826], [6.894, 7.471, 12.763], [2.922, 4.879, 6.624], [5.168, 9.394, 5.988], [10.449, 7.977, 7.334], [6.889, 9.622, 10.671], [0.84, 8.941, 5.101], [6.567, 8.413, 9.629], [1.63, 3.321, 9.769], [9.819, 9.463, 13.479], [9.219, 0.026, 14.545], [6.382, 10.398, 5.555], [2.355, 1.893, 7.816], [1.419, 7.131, 10.862], [5.687, 0.256, 10.682], [4.796, 1.567, 11.053], [8.192, 1.866, 5.761], [3.401, 10.199, 13.197], [2.261, 3.598, 5.832], [1.536, 7.261, 9.24], [8.988, 4.465, 5.606], [0.078, 3.09, 10.192], [7.012, 3.488, 10.934], [3.977, 2.431, 23.474], [9.478, 6.988, 16.259], [2.688, 4.184, 23.844], [9.485, 5.033, 12.288], [1.311, 4.183, 22.374], [0.189, 9.434, 22.077], [7.969, 5.927, 21.883], [7.963, 9.428, 21.883], [8.946, 0.594, 19.672], [3.973, 9.431, 23.474], [6.977, 4.358, 20.24], [5.442, 5.932, 22.076], [5.128, 7.682, 23.895], [0.113, 1.859, 17.822], [2.715, 9.432, 21.891], [7.649, 7.865, 16.18], [1.778, 4.085, 20.275], [7.731, 2.529, 19.703], [9.259, 7.718, 19.97], [7.933, 7.68, 23.835], [7.978, 9.764, 15.367], [10.36, 0.788, 15.416], [1.31, 7.684, 22.376], [2.519, 2.452, 18.349], [2.682, 0.682, 23.846], [10.289, 7.715, 18.121], [2.47, 4.952, 17.875], [3.979, 5.931, 23.472], [5.077, 4.404, 17.115], [6.562, 4.183, 22.369], [3.974, 0.617, 19.872], [10.374, 7.684, 23.899], [5.129, 4.182, 23.896], [2.685, 7.684, 23.847], [3.129, 2.902, 15.648], [5.532, 2.477, 19.004], [9.222, 9.431, 23.467], [2.719, 5.935, 21.89], [0.191, 2.434, 22.078], [5.438, 9.434, 22.079], [4.31, 4.755, 19.83], [9.224, 2.433, 23.467], [2.537, 9.565, 19.597], [0.748, 6.153, 15.435], [5.125, 0.683, 23.898], [3.566, 2.826, 19.938], [7.932, 0.684, 23.832], [10.372, 0.683, 23.896], [0.739, 3.765, 18.414], [3.997, 7.164, 18.817], [7.935, 4.185, 23.844], [7.807, 5.924, 18.354], [6.555, 0.684, 22.366], [7.966, 2.441, 21.884], [7.717, 9.203, 19.652], [0.194, 5.935, 22.083], [10.376, 4.181, 23.898], [3.17, 9.763, 17.722], [1.308, 0.683, 22.374], [9.223, 5.931, 23.47], [2.892, 5.754, 15.416], [8.541, 8.814, 17.828], [6.558, 7.683, 22.366], [0.239, 5.827, 18.978], [2.59, 5.974, 19.668], [6.718, 7.57, 14.385], [6.551, 7.534, 20.204], [2.717, 2.43, 21.892], [8.843, 5.654, 19.96], [5.439, 2.434, 22.078], [5.82, 6.094, 18.908], [0.301, 4.32, 16.545], [9.485, 3.652, 19.634], [1.8, 10.17, 13.429], [0.664, 9.599, 18.421], [3.792, 7.908, 16.481], [5.966, 7.146, 17.071], [10.016, 4.978, 14.191], [6.101, 9.567, 18.394], [3.376, 4.405, 16.438], [7.396, 2.224, 10.0], [9.102, 3.042, 15.413], [7.839, 3.848, 12.234], [1.447, 7.416, 16.97], [6.677, 0.669, 20.235], [5.382, 0.597, 18.775], [0.02, 0.624, 19.026], [5.281, 1.18, 16.959], [6.178, 0.807, 14.48], [3.991, 10.205, 14.72], [1.344, 0.658, 20.23], [2.173, 0.988, 16.299], [1.717, 7.778, 20.186], [6.014, 2.85, 17.042]]}, "structure_after_r2SCAN": {"cell_angstrom": [10.5, 10.5, 29.0], "elements": "O O O O O O O O Si O Si O O O Si O Si O O Si O Si O O Si Si Si O O O Si O O O Si O Si O O O Si O O O O O O O O Si Si Si Si O Si O O O O Si O O Si O Si O Si O O O Si Si Hf O O Hf Hf O O O O Hf O O O O O Hf O Hf O O O O Hf O O Hf O Hf O Hf O O O O O O Hf O O O O Hf Hf Hf O Hf O O Hf O O O Hf O Hf O O O Hf Hf O O Hf O Hf O O O Hf O Hf O O O O La O O O Ge O La O O O Ge Ge O La O O La O Ge", "tags": "0010101011011011001010000001111001010101011010001010001011110011101010112121222212122121111211212112121222112222121121221121221221221121111212111111111111111111111111", "positions_angstrom": [[5.346, 7.885, 5.42], [6.791, 5.822, 5.821], [8.334, 10.285, 10.174], [0.037, 2.566, 6.636], [8.145, 6.719, 11.911], [3.437, 4.273, 8.055], [7.621, 3.211, 17.227], [1.665, 0.792, 5.668], [4.146, 7.668, 11.463], [3.98, 1.083, 12.204], [1.586, 2.216, 6.43], [10.367, 3.251, 11.766], [1.03, 8.737, 11.309], [2.336, 8.826, 7.166], [8.386, 1.134, 9.262], [4.075, 2.171, 9.665], [7.77, 0.373, 6.269], [4.191, 5.452, 5.796], [7.25, 4.737, 9.867], [1.474, 7.513, 7.643], [6.527, 3.225, 14.921], [8.383, 5.905, 6.09], [7.542, 0.557, 7.864], [5.347, 9.317, 7.616], [9.937, 8.491, 5.88], [5.214, 8.133, 8.731], [2.143, 9.734, 5.805], [8.177, 1.423, 13.545], [5.474, 6.941, 11.988], [4.134, 8.208, 9.909], [0.692, 9.163, 12.84], [5.153, 6.782, 7.816], [8.458, 3.424, 7.955], [1.048, 7.975, 13.86], [2.932, 2.97, 8.87], [3.877, 8.949, 12.425], [5.375, 6.476, 6.219], [6.922, 9.087, 12.111], [8.534, 5.994, 7.715], [2.85, 6.74, 11.494], [9.028, 3.075, 6.457], [5.657, 2.844, 11.548], [9.853, 4.515, 9.682], [8.937, 9.77, 5.97], [0.385, 6.232, 11.262], [9.098, 7.178, 5.343], [3.725, 9.862, 5.364], [1.899, 6.135, 6.863], [9.925, 1.756, 9.419], [8.52, 4.809, 8.826], [6.928, 7.488, 12.582], [2.922, 4.879, 6.624], [5.168, 9.394, 5.988], [10.449, 7.977, 7.334], [6.927, 9.61, 10.575], [0.84, 8.941, 5.101], [6.606, 8.374, 9.569], [1.665, 3.277, 9.826], [9.703, 9.71, 13.108], [9.029, 0.203, 14.212], [6.382, 10.398, 5.555], [2.355, 1.893, 7.816], [1.464, 7.248, 10.793], [5.739, 0.258, 10.518], [4.873, 1.565, 10.903], [8.192, 1.866, 5.761], [3.318, 10.324, 13.016], [2.261, 3.598, 5.832], [1.646, 7.263, 9.196], [8.988, 4.465, 5.606], [0.098, 3.07, 10.206], [7.073, 3.48, 10.972], [3.882, 2.888, 23.014], [9.511, 7.361, 16.0], [2.593, 4.642, 23.384], [9.453, 5.202, 12.024], [1.217, 4.64, 21.914], [0.094, 9.891, 21.618], [7.874, 6.384, 21.423], [7.869, 9.885, 21.423], [8.875, 1.032, 19.253], [3.879, 9.888, 23.015], [6.885, 4.841, 19.754], [5.348, 6.389, 21.616], [5.033, 8.139, 23.435], [-0.007, 2.273, 17.386], [2.621, 9.889, 21.431], [7.592, 8.057, 15.994], [1.688, 4.522, 19.833], [7.645, 2.979, 19.248], [9.168, 8.135, 19.58], [7.839, 8.137, 23.376], [7.813, 9.906, 15.003], [10.166, 1.003, 15.061], [1.216, 8.141, 21.916], [2.404, 2.844, 17.933], [2.588, 1.139, 23.386], [10.295, 8.178, 17.79], [2.386, 5.337, 17.43], [3.884, 6.388, 23.012], [4.989, 4.811, 16.653], [6.468, 4.64, 21.909], [3.901, 1.056, 19.446], [10.279, 8.141, 23.439], [5.035, 4.639, 23.436], [2.591, 8.142, 23.387], [3.042, 3.247, 15.233], [5.443, 2.93, 18.56], [9.127, 9.888, 23.007], [2.624, 6.392, 21.43], [0.097, 2.891, 21.618], [5.343, 9.891, 21.619], [4.189, 5.213, 19.376], [9.129, 2.89, 23.008], [2.507, 9.964, 19.147], [0.666, 6.459, 15.155], [5.03, 1.14, 23.438], [3.479, 3.266, 19.484], [7.837, 1.141, 23.372], [10.278, 1.14, 23.436], [0.632, 4.154, 18.0], [3.864, 7.704, 18.547], [7.84, 4.642, 23.385], [7.682, 6.487, 17.842], [6.46, 1.14, 21.906], [7.871, 2.898, 21.424], [7.654, 9.671, 19.216], [0.1, 6.392, 21.623], [10.282, 4.638, 23.438], [3.13, 10.219, 17.299], [1.214, 1.14, 21.914], [9.129, 6.388, 23.01], [2.799, 6.107, 14.984], [8.54, 9.258, 17.456], [6.463, 8.14, 21.906], [0.137, 6.23, 18.558], [2.434, 6.425, 19.192], [6.955, 7.428, 14.193], [6.472, 7.992, 19.776], [2.622, 2.886, 21.432], [8.71, 6.117, 19.48], [5.345, 2.891, 21.618], [5.652, 6.582, 18.533], [0.219, 4.625, 16.135], [9.373, 4.097, 19.202], [1.715, 10.446, 13.102], [0.65, 10.081, 17.933], [3.65, 8.306, 16.032], [5.734, 7.552, 16.711], [9.929, 5.34, 13.896], [6.054, 10.007, 17.975], [3.299, 4.765, 15.993], [7.502, 2.218, 10.058], [8.995, 3.302, 14.915], [7.837, 3.929, 12.285], [1.464, 7.766, 16.699], [6.591, 1.134, 19.788], [5.298, 1.03, 18.335], [-0.053, 1.048, 18.598], [5.213, 1.604, 16.544], [6.003, 1.18, 14.133], [3.841, 10.435, 14.545], [1.268, 1.077, 19.793], [2.013, 1.355, 15.92], [1.51, 8.232, 19.718], [5.937, 3.279, 16.61]]}, "run_times": ["melt and quench of 2 cells with the learned potential PET-MAD, 64 runs (166 atoms): 2,904 to 7,029 s each on 4 vCPUs (AMD EPYC, Intel Xeon).", "r²SCAN relaxation, 128 runs (166 atoms): 100 to 1,535 s each on 16 vCPUs (AMD EPYC, Intel Xeon).", "HSE06 single point, 4 runs (166 atoms): 404 to 807 s each on 16 vCPUs (AMD EPYC, Intel Xeon)."]}